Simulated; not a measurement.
{"step": "NH2* → NH* + H*", "face": "tetragonal MoSi₂(110)", "about": "Part of a network of reactions for the thermal atomic layer deposition of MoSi2 on itself. The slab was cut from the crystal at rev-vdW-DF2's lattice (a = 3.215, c = 7.867 Å), and is 6.8 Å thick, with its lowest 50% of atoms held and Mo and Si outermost. In rev-vdW-DF2 its surface energy is 8% above that of the lowest face that was tried, (112), at chemical potentials midway between those of the film's equilibria with its two neighbouring solids. In rev-vdW-DF2's tests of this slab with Cl, CO and an adatom, a finer k-mesh than the energies' moved an energy of adsorption by up to 0.005 eV (0.2%), a wider cell (where the site was the same) by 0.007 eV (0.3%), and more held layers by 0.04 eV (2.1%), where the percentages are of those energies' mean size. The film is taken to be this form of the crystal, though it may grow in another, or be amorphous.", "method": "Plane-wave PAW DFT in our DFT code. rev-vdW-DF2 made the structures and vibrations, from starts that learned potentials proposed, and r²SCAN+rVV10, optB88-vdW and RPBE are single points on those structures. optB88-vdW is close kin to rev-vdW-DF2, so their agreement shows little, and RPBE has no dispersion, so it binds large fragments too weakly. A star marks what is adsorbed. Each fragment is alone in its cell on a clean face, where a film that grows is crowded and rough. Energies are electronic, with no zero-point energy unless they say so. The slab is Mo28Si56, with its lowest 42 atoms held, in a cell of 1.25 nm² by 22.5 Å, with a dipole correction. Its k-mesh is 2×2 shifted for structures and 3×3 for energies, which are extrapolated from a Gaussian smearing of 0.2 eV. Each energy had a search for lower electronic states. rev-vdW-DF2's also tested for a magnet, and the other methods have spin only where it found one. Wavenumbers are with the slab held still, so by the reduced mass the stretch of a bond to one of its atoms is too low, by up to about half where that atom is much the lighter. Reactants and products are each at their lowest found, and apart, from runs that aren't among those timed here. Atoms count as bonded within 1.22 times the sum of their covalent radii plus 0.1 Å, and hollows of different stacking aren't told apart.", "search": "The learned potential PET-MAD began 18 scans and 40 guesses with the bonds half made, and refined the lowest, which it also tried at 24 other places. Another learned potential climbed from 32 copies of the lowest tops. DFT tried 2 of the lowest paths, and a lower one may exist. Moves between sites and conformers are taken to be faster than the step. One calculator jumped between all these structures, which is the likely cause of any warning on its trajectory's energy.", "known_errors": ["Against 15 barriers of small molecules on Ru, Rh, Ir and NiAl, derived from measurements (three are those of functionals that match molecular beams, one of them RPBE), the mean absolute error was 0.41 eV (46% of the mean size) in rev-vdW-DF2, 0.50 (55%) in r²SCAN+rVV10, 0.35 (39%) in optB88-vdW and 0.16 (18%) in RPBE. On average rev-vdW-DF2 put the 7 from the gas 0.56 eV (77%) too low, the 5 splittings on the surface 0.29 eV (31%) too low and the 3 recombinations 0.28 eV (22%) too high. In rev-vdW-DF2, 29 differences between them of over 0.2 eV (0.87 on average) were 58% off, and 86% had the right sign. So rev-vdW-DF2 missed our pass mark (0.2 eV and 25%, with differences under 50% off and 85% right in sign). RPBE met it. Trends between faces are barely tested. No measured case had a halogen, a precursor or a large ligand, or was on Mo or a silicide.", "A random 162 steps were searched again on PET-MAD alone, about three times as hard and from another seed. In rev-vdW-DF2 its top was over 0.1 eV lower (about 14% of a typical barrier) in 24, and that much higher in 11. Only 10 of the lower ones were converged saddles that lead to the products, and those were at most 0.5 eV lower.", "As a test of the program alone, VASP made r²SCAN+rVV10 single points on the same structures for 1099 steps of smaller fragments without spin. Its barriers differed from our DFT code's by a mean 0.004 eV (0.6% of their mean size), and by at most 0.03."], "outcome": "The top is a saddle that was converged on DFT's forces, with a negative curvature along its mode. DFT relaxations from its two sides gave the structures before and after it. Those could stop at 0.05 eV/Å, so either may be a shelf and no true minimum.", "top_above_the_reactants_eV": {"rev-vdW-DF2": 1.14, "r²SCAN+rVV10": 1.2, "optB88-vdW": 1.2, "RPBE": 1.25, "range": "0.11 eV, 9% of their mean size (0.06 eV without RPBE)"}, "reaction_energy_eV": {"rev-vdW-DF2": -0.24, "r²SCAN+rVV10": -0.28, "optB88-vdW": -0.25, "RPBE": -0.12, "range": "0.16 eV, 72% of their mean size (0.04 eV without RPBE)", "signs": "agree"}, "rates": {"about": "By transition-state theory, at kT/h over the highest in free energy of the top and the two sides, with no tunnelling, diffusion or count of equivalent paths. Where two fragments meet, a constant is per site, and is to be multiplied by both coverages. The adsorbate's atoms vibrate harmonically on a rigid slab, with imaginary modes and those under 50 cm⁻¹ raised to that, which understates the entropy of what is loosely bound.", "°C": [200, 300, 400], "forward": {"rev-vdW-DF2_zero_point_change_to_the_top_eV": -0.19, "rev-vdW-DF2_prefactor_over_the_top_at_300_°C_per_s": "1.1e+13", "log10_rate_constant_per_s": {"rev-vdW-DF2": [2.8, 4.7, 6.0], "r²SCAN+rVV10": [2.2, 4.1, 5.5], "optB88-vdW": [2.2, 4.2, 5.5], "RPBE": [1.7, 3.7, 5.2], "range": [1.1, 1.0, 0.8], "range_without_RPBE": [0.6, 0.6, 0.5]}}, "backward": {"rev-vdW-DF2_zero_point_change_to_the_top_eV": 0.0, "rev-vdW-DF2_prefactor_over_the_top_at_300_°C_per_s": "2.8e+12", "log10_rate_constant_per_s": {"rev-vdW-DF2": [-2.3, 0.3, 2.1], "r²SCAN+rVV10": [-3.4, -0.6, 1.3], "optB88-vdW": [-3.0, -0.3, 1.6], "RPBE": [-2.2, 0.3, 2.1], "range": [1.2, 0.9, 0.8], "range_without_RPBE": [1.1, 0.9, 0.8]}}}, "in_rev-vdW-DF2": {"apart": {"NH2*": "N to 1 Mo and 1 Si", "H*": "H to 1 Mo", "NH*": "N to 2 Mo and 2 Si"}, "along_the_path": {"before": {"eV_against_the_top_on_the_structures_mesh": -0.15, "parting_N1–H2_Å": 1.07, "bonded": "N to 1 Mo and 2 Si"}, "top": {"eV_against_the_top_on_the_structures_mesh": 0.0, "parting_N1–H2_Å": 1.32, "bonded": "N to 1 Mo and 2 Si; H to 1 Mo"}, "after": {"eV_against_the_top_on_the_structures_mesh": -1.43, "parting_N1–H2_Å": 3.05, "bonded": "N to 2 Mo and 2 Si; H to 1 Mo"}}, "at_the_top": {"bonds_to_the_slab_Å": {"N1–Si(s)": [1.92, 1.93], "N1–Mo(s)": [2.35], "H2–Mo(s)": [1.88]}, "own_bonds_Å": {"N1–H2": 1.32, "N1–H3": 1.03}, "bader_charge_e": -1.11, "bader_charges_e": {"N1": -1.55, "H2": 0.04, "H3": 0.4}, "work_function_eV": {"clean": 4.45, "with_it": 4.17}, "d_band_centre_of_the_bonded_atoms_when_clean_eV": -0.11, "largest_move_of_a_slab_atom_Å": 0.11, "wavenumbers_cm-1": "1067i 283 312 478 554 779 1029 1631 3339", "structure_Å": "N1 0.00 0.00 1.26; H2 0.23 1.24 1.65; H3 -0.06 -0.33 2.23; Si(s) 1.25 -0.71 -0.02; Si(s) -1.42 -0.20 -0.02; Mo(s) 0.37 1.87 -0.12"}}, "run_times": ["a search for a fragment's poses with the learned potential PET-MAD (87 atoms): 108 s on 16 vCPUs (AMD EPYC).", "a search for a step's saddles with the learned potential PET-MAD (87 atoms): 1,168 s on 16 vCPUs (AMD EPYC).", "rev-vdW-DF2 search for a saddle and its ends in our DFT code, with the learned potential PET-MAD choosing the steps (87 atoms): 507 s on 16 vCPUs (Intel Xeon).", "rev-vdW-DF2 relaxation of a slab in our DFT code (84 atoms): 23 s on 16 vCPUs (AMD EPYC).", "rev-vdW-DF2 single point on a slab in our DFT code, with a search for lower electronic states, 3 runs (84 to 87 atoms): 35 to 324 s each on 16 vCPUs (AMD EPYC, Intel Xeon).", "r²SCAN+rVV10 single point on a slab in our DFT code, with a search for lower electronic states, 2 runs (84 to 87 atoms): 177 to 251 s each on 16 vCPUs (AMD EPYC, Intel Xeon).", "optB88-vdW single point on a slab in our DFT code, with a search for lower electronic states, 2 runs (84 to 87 atoms): 42 to 63 s each on 16 vCPUs (AMD EPYC, Intel Xeon).", "RPBE single point on a slab in our DFT code, with a search for lower electronic states, 2 runs (84 to 87 atoms): 31 to 101 s each on 16 vCPUs (AMD EPYC, Intel Xeon).", "searches for saddles and their ends with a learned potential, and not DFT (87 atoms): 15 s on one shared H100.", "rev-vdW-DF2 force constants of an adsorbate by finite differences in our DFT code (87 atoms): 575 s on 16 vCPUs (Intel Xeon)."]}